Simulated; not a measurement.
{"interface": "Rh(111) under a silica sheet that faces it with 4 methyl groups", "series": ["Rh(111) under sheets of methylated silica", "Metals under a silica sheet that faces them with 4 methyl groups"], "model": "One (111) layer of cristobalite, Si8O12 in a cell, with four methyl groups on its far side, stands for a low-k film. It takes the lattice of a slab of four metal layers, of which two are held. A real film is amorphous, porous and thicker, and a deposited metal can react with it.", "method": "Plane-wave PAW calculations in the DFT code, at 0 K and with no zero-point energy, in a cell 30 Å high with a dipole correction, and a smooth cutoff centred on 570 eV. The structures were relaxed in r²SCAN+rVV10, with 3×3 k-points and 0.25 eV of Gaussian smearing. The values are single points on those, at that lattice. The functionals have 4×4 or 5×5 k-points and 0.2 eV of Gaussian smearing, extrapolated to none, and a search for lower electronic states. The RPA is on PBEsol's orbitals, without spin, on 3×3 k-points with 0.1 eV of Fermi–Dirac smearing and a screening cutoff of 200 eV.", "search": "The learned potential PET-MAD and D3 relaxed 96 random starts of the sheet on the metal, and 48 of the free one. r²SCAN+rVV10 then relaxed 5 and 4 of the low forms in which the sheet stayed whole, and the lowest of each counts. No reaction of the groups was searched for.", "known_errors": "With 2×2 k-points, or a screening cutoff of 150 eV, the RPA's values moved by up to 0.014 J/m² (4%) in three cases on Ru, and by up to 0.026 (14%) in two on Cu. Finer runs than ours didn't finish. With a methylated sheet raised by 4.5 Å, on Ru and on Cu, it gave within 0.003 J/m² of zero. In five cases another random search moved r²SCAN+rVV10's value by under 1% in four, and by 0.04 J/m² (14%) in one. One sheet lacks the dispersion of a thicker film's deeper layers, so its works are probably low.", "lab_check": "This sort has had no lab check, as a brief search found no measured work of adhesion on a low-k film. The nearest value that we have, compared after ours were known, is 0.8 J/m² for solid Cu on SiO2 at 500 °C (Furuya 1995, doi:10.1063/1.360604, from its abstract). For Cu under the hydroxylated sheet the RPA is 82% below that, and r²SCAN+rVV10 63%, though that silica's surface groups are unknown to us.", "doubts": ["Some of these results are doubtful; see the notes after them."], "result": {"quantity": "the work of adhesion, in J/m²", "about": "It's against the bare metal and the free sheet, each relaxed on that lattice. In each method the sheet was also raised rigidly by 0.2 and 0.5 Å, and the work is the largest on a parabola through those three points, within that range, so a rise of 0 means there or closer.", "values": {"r²SCAN+rVV10": 0.262, "r²SCAN": 0.073, "rev-vdW-DF2": 0.181, "RPBE+D4": 0.311, "RPA": 0.145}, "rise_of_the_sheet_A": {"r²SCAN+rVV10": 0.0, "r²SCAN": 0.3, "rev-vdW-DF2": 0.21, "RPBE+D4": 0.0, "RPA": 0.3}}, "r²SCAN+rVV10": {"area_A2": 80.8, "shortest_distance_to_the_metal_A": {"C": 3.08, "H": 2.49, "O": 4.88, "Si": 4.81}, "work_function_eV": {"bare": 5.24, "covered, which includes the sheet's own dipole": 4.34}, "free_sheets_vacuum_level_on_its_far_side_less_its_near_sides_eV": 0.0, "bader_charge_of_the_sheet_e": -0.05}, "structure": {"about": "Relaxed in r²SCAN+rVV10, in Å.", "cell": [[9.375, 2.32, 0.0], [-6.697, 6.959, 0.0], [0.0, 0.0, 30.0]], "atoms": ["Rh 0.000 -0.000 7.500", "Rh 1.339 -0.773 9.687", "Rh 2.680 -1.545 11.835", "Rh 4.020 -2.314 13.990", "Rh -1.339 2.320 7.500", "Rh 0.000 1.546 9.687", "Rh 1.339 0.771 11.839", "Rh 2.680 -0.000 13.999", "Rh -2.679 4.639 7.500", "Rh -1.339 3.866 9.687", "Rh 0.000 3.094 11.834", "Rh 1.343 2.319 13.990", "Rh -4.018 6.959 7.500", "Rh -2.679 6.186 9.687", "Rh -1.336 5.411 11.837", "Rh 0.001 4.639 14.009", "Rh 1.339 2.320 7.500", "Rh 2.679 1.546 9.687", "Rh 4.019 0.774 11.830", "Rh 5.363 0.002 13.988", "Rh 0.000 4.639 7.500", "Rh 1.339 3.866 9.687", "Rh 2.679 3.093 11.833", "Rh 4.017 2.322 13.988", "Rh -1.339 6.959 7.500", "Rh 0.000 6.186 9.687", "Rh 1.340 5.414 11.834", "Rh 2.680 4.638 13.989", "Rh 4.018 2.320 7.500", "Rh 5.357 1.546 9.687", "Rh 6.697 0.774 11.832", "Rh 8.036 -0.000 13.988", "Rh 2.679 4.639 7.500", "Rh 4.018 3.866 9.687", "Rh 5.358 3.096 11.839", "Rh 6.696 2.318 13.990", "Rh 1.339 6.959 7.500", "Rh 2.679 6.186 9.687", "Rh 4.019 5.412 11.836", "Rh 5.359 4.642 14.016", "Rh 6.697 2.320 7.500", "Rh 8.036 1.546 9.687", "Rh 9.376 0.773 11.832", "Rh 10.714 0.003 13.988", "Rh 5.357 4.639 7.500", "Rh 6.697 3.866 9.687", "Rh 8.037 3.094 11.833", "Rh 9.375 2.321 14.001", "Rh 4.018 6.959 7.500", "Rh 5.357 6.186 9.687", "Rh 6.696 5.413 11.836", "Rh 8.038 4.639 13.986", "Si 0.421 3.831 18.835", "Si 1.416 1.244 20.022", "O 1.039 2.329 18.860", "O -1.136 3.728 19.288", "O 1.194 4.722 19.964", "C 0.584 4.561 17.150", "H -0.009 3.971 16.433", "H 1.625 4.566 16.813", "H 0.212 5.590 17.139", "C 0.889 1.805 21.694", "H 1.106 1.044 22.447", "H 1.397 2.728 21.979", "H -0.187 1.994 21.701", "Si 4.140 0.671 18.859", "Si 4.468 -2.156 19.830", "O 4.918 -0.685 19.306", "O 3.021 0.999 20.003", "O 5.227 1.876 18.854", "C 3.388 0.492 17.189", "H 4.167 0.239 16.458", "H 2.904 1.418 16.863", "H 2.644 -0.311 17.181", "C 4.352 -2.198 21.666", "H 5.332 -2.020 22.115", "H 3.668 -1.428 22.028", "H 3.988 -3.169 22.010", "Si -4.387 3.041 18.758", "Si -3.382 0.464 19.973", "O -3.997 1.967 19.925", "O -5.989 3.298 18.804", "O -3.656 4.445 19.131", "C -3.890 2.436 17.090", "H -4.414 1.510 16.833", "H -2.813 2.246 17.054", "H -4.130 3.204 16.337", "C -3.560 -0.224 21.672", "H -3.001 0.372 22.396", "H -4.607 -0.248 21.979", "H -3.174 -1.246 21.701", "Si -0.745 -0.531 18.973", "Si -0.402 -3.350 19.963", "O -1.184 -1.990 19.538", "O -1.822 0.555 19.526", "O 0.704 -0.163 19.615", "C -0.684 -0.533 17.132", "H -1.681 -0.727 16.719", "H -0.009 -1.316 16.768", "H -0.334 0.434 16.748", "C 0.361 -3.188 21.631", "H -0.398 -2.966 22.385", "H 0.879 -4.105 21.920", "H 1.088 -2.373 21.630"]}, "notes_on_the_results": {"doubts": ["In r²SCAN+rVV10 one of the cells is magnetic, with 18.8 μB in all.", "In r²SCAN one of the cells is magnetic, with 18.9 μB in all.", "In RPA the DFT code warned of large_rpa_mesh_correction."]}, "run_times": ["r²SCAN+rVV10 relaxation of a bulk crystal, in the DFT code (4 atoms): 16 s on 8 vCPUs (AMD EPYC).", "r²SCAN+rVV10 relaxation, in the DFT code (52 atoms): 11 s on one H200.", "relaxations with the learned potential PET-MAD and D3, and not DFT, 2 runs (52 to 104 atoms): 369 to 592 s each on 16 vCPUs (AMD EPYC, Intel Xeon).", "r²SCAN+rVV10 relaxation, in the DFT code, 9 runs (52 to 104 atoms): 26 to 313 s each on 16 vCPUs (AMD EPYC).", "r²SCAN+rVV10 single point, in the DFT code, 5 runs (52 to 104 atoms): 10 to 106 s each on one H200.", "r²SCAN+rVV10 single point, in the DFT code (52 atoms): 406 s on 32 vCPUs (AMD EPYC).", "r²SCAN single point, in the DFT code, 4 runs (52 to 104 atoms): 13 to 100 s each on one H200.", "r²SCAN single point, in the DFT code (52 atoms): 394 s on 32 vCPUs (AMD EPYC).", "rev-vdW-DF2 single point, in the DFT code, 4 runs (52 to 104 atoms): 13 to 36 s each on one H200.", "rev-vdW-DF2 single point, in the DFT code (52 atoms): 73 s on 32 vCPUs (AMD EPYC).", "RPBE+D4 single point, in the DFT code, 4 runs (52 to 104 atoms): 12 to 40 s each on one H200.", "RPBE+D4 single point, in the DFT code (52 atoms): 73 s on 32 vCPUs (AMD EPYC).", "RPA@PBEsol single point, in the DFT code, 5 runs (52 to 104 atoms): 78 to 434 s each on one H200."]}